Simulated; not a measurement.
{"formula": "YBiO4", "space_group": "P2/c", "property": "point defect", "of": {"defect": "Cl on O's site", "site": ["O", "4g", 0.2442, 0.0593, 0.5709]}, "method": {"name": "HSE06 supercell at one k-point, with the atoms held where r²SCAN left them after a search in PBEsol, and corrected for its size", "program": "VASP 6.6.1, with our DFT code for the band gap and the permittivities, and pydefect 0.10.1 for the correction"}, "notes": ["Charges from +1 to −1 were calculated, in a supercell of 72 atoms whose images lie 9.6 Å apart. There, at one mean-value k-point, away from Γ, VASP relaxed twelve defect structures with PBEsol, and then, with r²SCAN, the best at each charge that the defect held. A relaxation stops, often at its first step in the second functional, once it is predicted to gain under 4 meV more in the first or 8 meV in the second, and that gain is counted. One that runs out of steps may have up to 50 meV left. The size correction (after Kumagai and Oba) uses a static permittivity of 18 to 32 by axis. Of two sites it is on the one that is lowest at a charge of +1, by 0.11 eV in PBEsol. Its other charges were started only there, and on another site its levels may differ.", "Only the nearest neighbours are listed, so longer bonds may be left out.", "A shallow level's depth isn't the hybrid's own, since the model takes its mass and permittivity from the study in r²SCAN.", "The remaining notes are on the crystal's structure and ground state.", "The gap in r²SCAN is typically 20 to 30% too narrow, by our tests."], "caution": "Some of these results are doubtful; see the notes after them.", "values": {"host_band_gap_eV": 2.16, "stable_charges": [1, 0], "transition_levels": [{"charges": "+1/0", "above_valence_band_eV": 2.15, "below_conduction_band_eV": 0.01, "kind": "shallow donor"}]}, "structure": {"cell": {"a": 5.251, "b": 5.509, "c": 5.469, "beta": 94.39}, "sites": [["Y", "2e", 0, 0.2341, 0.25], ["Bi", "2f", 0.5, 0.7147, 0.25], ["O", "4g", 0.2442, 0.0593, 0.5709], ["O", "4g", 0.2529, 0.4508, 0.9779]], "relaxed_in": "r²SCAN", "starting_structure": "a calculated one, made by putting other elements into a structure from the Materials Project or the Crystallography Open Database and relaxing it with the learned potential PET-OMat"}, "ground_state": {"method": "r²SCAN", "program": "our DFT code", "energy_above_hull_meV_per_atom": 0, "magnetic_order": "none"}, "notes_on_the_results": {"notes": ["VASP then ran HSE06 on three of the defect's structures and on the perfect cell, with the atoms held. Those are the states that were stable in r²SCAN or might become so, and the hybrid hasn't tested any other charge. The valence-band top is the perfect cell's highest level, moved by r²SCAN's step from its k-point to the true top, and the gap of 2.2 eV is HSE06's by our DFT code. These values leave out spin–orbit coupling, which widens the ground state's gap by 0.03 eV.", "As the Fermi level rises through the gap, the defect's charge goes from +1 to 0. (+1/0) is shallow: no deeper state of its electron was found, and a hydrogen-like model with a calculated band mass of 0.4 free-electron masses binds it by roughly 0.011 eV. No negative state was found to be stable in the gap (though the crossing (+1/−1) lies only 0.11 eV inside the conduction band).", "Counting from the valence-band top, the study from r²SCAN's energies, in the same gap, has (+1/0) shallow, about 0.011 eV from the conduction-band bottom by a hydrogen-like model.", "At a charge of +1, it has 2 Bi at 2.44 to 2.95 Å, 2 Y at 2.62 to 2.65 Å and 6 O at 2.78 to 2.87 Å, where O had 2 Bi at 2.03 to 2.97 Å, 2 Y at 2.31 Å and 6 O at 2.70 to 2.93 Å.", "In HSE06 some of the charge is in a band at a charge of 0, so that state is left out.", "These further numbers aren't settled. A state at a charge of 0 isn't counted, since some of the charge is in a band. If it is counted, then by HSE06's own states, at +1, 0 and −1, (+1/0) lies 0.41 eV inside the conduction band. The energy of so spread an electron depends on the cell. At its one k-point, the perfect crystal's lowest empty level lies 0.59 eV above the conduction-band bottom, and the electron gains up to 0.14 eV by exchange with itself."], "on_the_method": {"known_error": "Twenty donors' levels were 0.13 eV from measured ones on average, but the eight deeper than 0.1 eV were 0.3 off and the worst 1.2."}}, "run_times": {"this_property": ["Our DFT code, r²SCAN single point (12 atoms, 60 k-points): 5 s on 4 vCPUs (Intel Xeon 6975P-C).", "Our DFT code, HSE06 single point with band energies (12 atoms, 90 k-points, bands at 1 k-point): 70 s on 16 vCPUs (AMD EPYC).", "Our DFT code, r²SCAN single point with band energies (12 atoms, 126 k-points, bands at 4 k-points): 10 s on 4 vCPUs (AMD EPYC).", "Our DFT code, r²SCAN DFPT Γ-point phonons, permittivity and Born charges with their ground state (12 atoms, 150 k-points, further k-points of its own for the field's response): 2.1 min on 16 vCPUs (AMD EPYC).", "pydefect, finite-size charge corrections, 16 runs: 2 to 4 s each on 4 vCPUs, summing to 48 s.", "Its runs, timed or not, include those on the perfect crystal, and the semilocal search for the defect's structures."]}}